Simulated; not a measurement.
{"formula": "Ba4RhPd", "space_group": "C2/c", "property": "one free layer's structure and bands, and the energy to peel it off the crystal", "method": {"name": "r²SCAN+rVV10", "program": "dft", "known_error": "In our tests its exfoliation energies lay within the wide scatter of measurements for three crystals and 35% under the one measurement for a fourth, and of gapless layers only graphene has been compared, whose work function it put 0.3 eV too low."}, "notes": ["Energies are for each Å² that the layer has in the crystal.", "The layer's values leave out spin–orbit coupling.", "The layer was relaxed with about 14 Å of vacuum between its images, keeping its symmetry, and wasn't tested for distortions or unstable vibrations. Its cell is converged to about 0.3% by its stress, with any steps made between relaxations in fixed cells.", "The space group and the ground state are the bulk crystal's, as are the sizes of the errors in the later notes, though their warnings about the method hold for the layer too."], "caution": "Some of these results are doubtful; see the notes after them.", "structure": {"free_layer": {"layer_group_in_its_standard_setting": "p112/a", "cell": {"a": 7.569, "b": 7.594, "gamma": 107.95}, "columns": ["element", "x", "y", "height_Å"], "atoms": [["Ba", 0.5145, 0.7573, -3.37], ["Ba", 0.9855, 0.2427, -3.37], ["Ba", 0.5003, 0.2425, -0.894], ["Ba", 0.9997, 0.7575, -0.894], ["Ba", 0.0003, 0.2425, 0.894], ["Ba", 0.4997, 0.7575, 0.894], ["Ba", 0.0146, 0.7573, 3.37], ["Ba", 0.4854, 0.2427, 3.37], ["Rh", 0.75, 0.0, -1.523], ["Rh", 0.25, 0.0, 1.523], ["Pd", 0.25, 0.5, -1.361], ["Pd", 0.75, 0.5, 1.361]], "relaxed_in": "r²SCAN+rVV10"}, "bulk_crystal": {"cell": {"a": 9.099, "b": 17.657, "c": 7.714, "beta": 125.98}, "sites": [["Ba", "8f", 0.2385, 0.1856, 0.2487], ["Ba", "8f", 0.2437, 0.0519, 0.7409], ["Rh", "4e", 0, 0.0847, 0.25], ["Pd", "4e", 0, 0.5743, 0.25]], "relaxed_in": "r²SCAN+rVV10", "starting_structure": "a calculated one from the Alexandria database"}}, "values": {"exfoliation_energy_meV_per_Å2": 34.6, "exfoliation_energy_meV_per_atom": 164, "layer_band_gap_eV": 0.0, "layer_states_at_fermi_level_per_eV_per_atom": 0.81, "layer_work_function_eV": 2.44, "layer_magnetic_order": null, "layer_thickness_between_outermost_nuclei_Å": 6.74, "layer_strain_when_freed_percent": {"least": -2.0, "greatest": -1.8}, "layer_spacing_in_the_crystal_Å": 8.83, "shortest_contact_between_layers_Å": 4.39}, "ground_state": {"method": "r²SCAN+rVV10", "program": "dft", "energy_above_hull_meV_per_atom": 35, "magnetic_order": "ferromagnetic", "kind_of_order_is_decided_in_this_method": false}, "notes_on_the_results": {"notes": ["Those differ slightly, which adds to the error of any difference between the runs, and can by itself fail a check.", "The crystal's moments died in the free layer, and its values are without them. But its runs passed through a lower state on the way, so it may well be magnetic, and no order is given.", "The shortest contact between the crystal's layers is Ba–Ba, which may be partly a chemical bond, unlike those in the van der Waals crystals of our tests.", "The remaining notes are on the crystal's structure and ground state.", "Another structure of this formula, one from Alexandria in space group P2_1/c, lies 5 meV per atom below the crystal.", "The magnetic order is undecided, since a rougher run with opposed spins, which are slight within the atomic spheres, ended near or below parallel spins and wasn't followed up. DFT often gives a metal weak moments that the real one lacks, so this one's may not be real."]}, "run_times": {"this_property": ["r²SCAN+rVV10 single point, 5 runs (12 atoms, 392 k-points, spin-polarised): 78 s to 2.7 min each on 16 vCPUs, summing to 11 min.", "r²SCAN+rVV10 single point, 5 runs (12 atoms, cell with vacuum): from 55 s (64 k-points) to 13 min (49 k-points, spin-polarised) on 16 vCPUs (AMD EPYC), summing to 24 min.", "r²SCAN+rVV10 relaxation in a fixed cell, 5 runs (12 atoms, 49 k-points, spin-polarised, cell with vacuum): from 9.6 min (3 steps) to 23 min (6 steps) on 16 vCPUs, summing to 79 min.", "r²SCAN+rVV10 single point with band energies (12 atoms, 64 k-points, bands at 110 k-points, cell with vacuum): 2.4 min on 16 vCPUs (Intel Xeon).", "Together these used 31 vCPU-hours."]}}